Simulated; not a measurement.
{"formula": "TaGa3", "space_group": "I4/mmm", "property": "Seebeck coefficient against doping and temperature", "of": {"carriers": "electrons"}, "method": {"name": "Boltzmann equation at a constant relaxation time, on HSE06's bands with spin–orbit coupling, as our own script fitted them to its levels and r²SCAN's", "program": "The DFT code and BoltzTraP2 26.3.1", "known_error": "In our tests on five undoped semimetals at 300 K, it had the wrong sign in two, and missed the measured coefficients by 8 to 79 μV/K, while it gave another, Fe₂VAl, a false gap of about 1 eV. In later tests with the DFT code on ScAs and WSi₂, whose bands overlap by over 1 eV, it had the right signs, and missed their small coefficients by up to 7 μV/K. Our only test on a doped crystal whose bands overlap by over 0.1 eV in r²SCAN was Cu₃SbSe₄, which is really a semiconductor, and there it missed measured coefficients by up to 370 μV/K."}, "notes": ["Each mass is that of one parabolic band with as many electrons and the same conductivity or Seebeck coefficient. Those are of the electrons alone, and count the undoped crystal's own among them.", "The values without an axis are for grains of all orientations side by side.", "While one sign of carrier conducts, the coefficient depends on how the relaxation time changes with energy, and not on its length. The second set of values has scattering in proportion to the density of states, which in doped crystals missed measurements by more, nearly always falling short, and sometimes had the wrong sign. Among undoped semimetals it had the measured sign in CoSi, NbP, NbAs, TaAs and ScAs, but on r²SCAN's bands not in Fe₂VAl.", "Doping only moves the Fermi level in the static crystal's bands, which is crude at 10²¹ per cm³. Phonon drag and polarons are left out, and whether the crystal can be so doped or so heated isn't calculated."], "caution": "Some of these results are doubtful; see the notes after them.", "values": {"net_doping_per_cm3": [1e+18, 1e+19, 1e+20, 1e+21], "seebeck_coefficient_microvolt_per_K": {"300 K": [-10, -10, -10, -17], "600 K": [-14, -14, -16, -35], "900 K": [-17, -17, -21, -50]}, "seebeck_coefficient_with_scattering_by_density_of_states_microvolt_per_K": {"300 K": [2, 2, 4, -22], "600 K": [-9, -9, -11, -20], "900 K": [-9, -9, -10, -19]}, "seebeck_coefficient_by_axis_microvolt_per_K": {"a": {"300 K": [0, 0, 0, -11], "600 K": [-1, -1, -3, -27], "900 K": [-6, -6, -10, -42]}, "c": {"300 K": [-44, -44, -43, -29], "600 K": [-56, -56, -59, -52], "900 K": [-48, -49, -54, -66]}}, "conductivity_over_relaxation_time_1e18_per_ohm_m_s": {"300 K": [83, 83, 85, 100], "600 K": [86, 86, 88, 110], "900 K": [94, 94, 95, 120]}, "conductivity_over_relaxation_time_by_axis_1e18_per_ohm_m_s": {"a": {"300 K": [98, 98, 98, 100], "600 K": [100, 100, 100, 110], "900 K": [110, 110, 110, 120]}, "c": {"300 K": [54, 54, 58, 100], "600 K": [59, 60, 63, 100], "900 K": [70, 70, 72, 100]}}, "undoped_seebeck_coefficient_microvolt_per_K": {"300 K": -10, "600 K": -14, "900 K": -17}, "undoped_seebeck_coefficient_with_scattering_by_density_of_states_microvolt_per_K": {"300 K": 2, "600 K": -9, "900 K": -9}, "undoped_seebeck_coefficient_by_axis_microvolt_per_K": {"a": {"300 K": 0, "600 K": -1, "900 K": -6}, "c": {"300 K": -44, "600 K": -56, "900 K": -48}}, "undoped_conductivity_over_relaxation_time_1e18_per_ohm_m_s": {"300 K": 83, "600 K": 86, "900 K": 94}, "undoped_conductivity_over_relaxation_time_by_axis_1e18_per_ohm_m_s": {"a": {"300 K": 98, "600 K": 100, "900 K": 110}, "c": {"300 K": 53, "600 K": 59, "900 K": 70}}, "undoped_carriers_of_each_sign_per_cm3": {"300 K": 3.7e+20, "600 K": 4.5e+20, "900 K": 5.6e+20}, "fermi_level_above_the_conduction_band_bottom_eV": {"300 K": [0.13, 0.13, 0.14, 0.26], "600 K": [0.13, 0.13, 0.14, 0.26], "900 K": [0.13, 0.13, 0.14, 0.25]}, "conductivity_mass_in_electron_masses": {"300 K": [0.34, 0.34, 0.36, 0.45], "600 K": [0.38, 0.38, 0.39, 0.44], "900 K": [0.41, 0.41, 0.41, 0.44]}, "seebeck_mass_in_electron_masses": {"300 K": [1.0, 1.1, 1.1, 1.5], "600 K": [1.2, 1.2, 1.3, 1.5], "900 K": [1.4, 1.4, 1.4, 1.6]}, "highest_power_factor_over_relaxation_time_1e10_W_per_m_K2_s": {"300 K": 3.1, "600 K": 13, "900 K": 28}, "doping_at_that_power_factor_per_cm3": {"300 K": 1e+21, "600 K": 1e+21, "900 K": 1e+21}, "seebeck_coefficient_at_that_power_factor_microvolt_per_K": {"300 K": -17, "600 K": -35, "900 K": -50}, "overlap_of_these_bands_eV": 0.67}, "structure": {"cell": {"a": 3.789, "c": 8.668}, "sites": [["Ta", "2a", 0, 0, 0], ["Ga", "2b", 0, 0, 0.5], ["Ga", "4d", 0, 0.5, 0.25]], "relaxed_in": "r²SCAN", "starting_structure": "a calculated one from the Materials Project"}, "ground_state": {"method": "r²SCAN", "program": "dft", "energy_above_hull_meV_per_atom": 5, "magnetic_order": "none"}, "notes_on_the_results": {"notes": ["The bands are r²SCAN's, corrected by a fit to HSE06's own levels at 93 k-points. Near the edges the fit misses a point that is left out of it by about 17 meV, on average.", "The bands have an overlap of 0.67 eV, against an overlap of 0.56 eV in r²SCAN with spin–orbit coupling. A narrow gap or an overlap can change much with the method, and these results with it.", "Within 0.3 eV of their bottom, the conduction bands have minima at a point near k = (0.16, 0.15, 0.9) (8 valleys), at a point near k = (0.36, 0.36, 0) (4 valleys, 0.18 eV higher) and at a point near k = (0.04, 0.04, 0) (4 valleys, 0.22 eV higher). Here k is in the reciprocal axes of the conventional cell. Valleys with a barrier of under 15 meV between them count as one.", "BoltzTraP2 interpolated the bands from 823 k-points that symmetry leaves distinct, and misses further points in and around the overlap by about 6 meV.", "If the real crystal has a gap, even HSE06 may leave it too narrow or closed, since the structure was relaxed without one, which can move the bonds that set it.", "The undoped crystal's own electrons and holes change the coefficient by 10 μV/K or more up to 10²¹ per cm³ at 300 K, up to 10²¹ at 600 K and up to 10²¹ at 900 K, and the second set's often at heavier doping and lower temperature too. Those values hang on the overlap, and on giving electrons and holes the same relaxation time.", "The undoped values hang on the overlap, and the coefficient above all on the assumption that electrons and holes have the same relaxation time. At 300 K the two sets disagree even in its sign, so the bands alone don't settle it.", "The highest power factor is sought among the dopings of 10¹⁷ to 10²¹ per cm³ that give the coefficient the carriers' own sign, and leave the Fermi level within 0.5 eV of the overlap. At 300, 600 and 900 K it is still rising at one of those limits. At 300, 600 and 900 K its coefficient is under 100 μV/K in size, so the carriers' own conduction of heat would leave a poor thermoelectric."]}, "run_times": {"this_property": ["r²SCAN+SOC single point with band energies, 7 runs (4 atoms, 864 k-points): from 9 s (bands at 66 k-points) to 13 s (bands at 126 k-points) on 16 vCPUs (AMD EPYC), summing to 79 s.", "r²SCAN+SOC single point with band energies, 4 runs (4 atoms, 864 k-points): from 13 s (bands at 5 k-points) to 17 s (bands at 47 k-points) on 4 vCPUs (AMD EPYC), summing to 60 s.", "Gaussian-process model of a hybrid's correction to the bands, 5 runs: 1 to 2 s each on 4 vCPUs (Intel Xeon), summing to 7 s.", "HSE06+SOC single point with band energies, 4 runs (4 atoms, 147 k-points, light settings): from 4.6 min (bands at 17 k-points) to 7.5 min (bands at 22 k-points) on 16 vCPUs (AMD EPYC), summing to 22 min.", "BoltzTraP2, band interpolation and Boltzmann transport (4 atoms, 6 bands, 823 irreducible k-points): 35 s on 4 vCPUs (Intel Xeon).", "BoltzTraP2, band interpolation and search for valleys (4 atoms, 6 bands, 823 irreducible k-points): 31 s on 4 vCPUs (Intel Xeon).", "Together these used 6.4 vCPU-hours."]}}